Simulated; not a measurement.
{"film": "Cu", "face": "Cu(111)", "precursor": "Cu(hfac)2", "co_reactants": ["(CH3)2NNH2"], "abbreviations": {"Hhfac": "hexafluoroacetylacetone (enol), C5H2O2F6", "hfac": "hexafluoroacetylacetonate, C5HO2F6"}, "about": "A calculated cycle of thermal atomic layer deposition (ALD), in growth on one face of the film itself, so it says nothing of nucleation on another material. Its values are calculated, and use a measurement only where they say so. The precursor and the process may never have been tried, and volatility wasn't calculated. * marks an adsorbed species, (g) a gas and (s) a solid. Formulas show which atoms are joined, and no multiple bonds.", "caveat": "In rev-vdW-DF2's tests of this slab with Cl, CO and an adatom, a finer k-mesh than the energies' moved an energy of adsorption by up to 0.02 eV (1.4%), a wider cell (where the site was the same) by 0.03 eV (2.2%), and more held layers by 0.04 eV (3.0%), where the percentages are of those energies' mean size.", "series": ["Thermal ALD on Cu(111) with (CH3)2NNH2, in which the metal's precursor changes", "Thermal ALD on Cu(111) from Cu(hfac)2, in which the co-reactant changes", "Thermal ALD from Cu(hfac)2 and (CH3)2NNH2, in which the film or its face changes"], "conditions": "Cu(hfac)2 at 10 Pa for 2 s, then (CH3)2NNH2 at 100 Pa for 10 s, each followed by 5 s in vacuum.", "method": {"slab": "The slab was cut from the crystal at rev-vdW-DF2's lattice (a = 3.608 Å), and is 6.2 Å thick, with its lowest 50% of atoms held.", "dft": "Plane-wave PAW DFT in our DFT code. Each adsorbed fragment and each step was calculated alone on a slab about 11 to 14 Å wide. Learned potentials proposed poses and paths, and rev-vdW-DF2 gave the structures and the adsorbates' harmonic vibrations. r²SCAN+rVV10, optB88-vdW and RPBE are single points on those. optB88-vdW is close kin to rev-vdW-DF2, so their agreement shows little. RPBE has no dispersion, and can leave a molecule unbound on those structures, which acts as a false barrier to its landing, so its kinetics means little for bulky precursors.", "network": "The steps were listed by rule: the loss of each ligand, the scissions of small fragments, chosen transfers of H and of ligands, and the ways to volatile products. A step outside that list may be faster. A metal complex or silane that any of our cycles doses is taken only in the pose in which it lands, even where a step makes it on the face. Some have a form that is lower by 0.2 to about 2 eV, so such a step can be far too slow. A larger ligand breaks down only by the one or two routes that a rough search with the learned potential PET-MAD found easiest, and takes H in one order. That choice matters: for one Ru precursor, adding other cycles' carbon fragments cut the growth 7 to 600 times, and the precursor's own deposition thousands of times.", "rates": "Harmonic transition-state theory, on the adsorbates' own modes less a saddle's lowest, with those under 50 cm⁻¹ raised to that, and ideal gases with their full entropy. There's no tunnelling, and equivalent paths count once. Diffusion and a molecule's landing in its adsorbed state are assumed to have no barrier. An atom joins or leaves a solid, with no barrier, as a bare adatom. On a flat face a lone one usually lies well above the solid, so the last ligand may leave more easily at a real step or island. A metal atom can also do so with one of the face's O, as at a kink, and in a further run with one halogen. Either can give etching, which may or may not be real. Where DFT's layers of a compound film's own elements, or of Al or Zn, gather into islands, atoms also pass straight between those and the solids, which can speed etching as well as growth, though a step's values are a lone adatom's. Other atoms first have to leave theirs.", "simulation": "Our own mean-field rate equations, with 15 sites a nm² and nothing fitted to measurements, ran from the clean face for up to 100 cycles. Residues can go on building up for thousands, so even a growth that isn't marked as still changing may later fall, or stop. By-products never return, one with a metal, Si or B but no C or H leaves no faster than its vapour pressure in that functional allows (where it isn't also a reactant, and the calculated solids and 100 Pa of O2 can make it up; RPBE's is often many powers of ten above the others', and can give false etching), and the face keeps its structure. In a cycle, residues stay on top and block the face, and a solid that their chemical potentials favour is only noted. The precursor was also run by itself, on the steps that all its cycles on this face share, and once more with its metal's carbides, nitrides, oxides and phosphides free to grow and one atomic layer of the film within reach. Any carbon of its own can also become graphite, with no barrier, in a third such run, and in no other. In those three its own O, and its N except on a nitride, are crowded as its other fragments are. No other solid has a surface of its own, so the model can miss the growth of an oxide that ends a real window. The cycles ended sooner only where they repeated exactly, or were very slow to integrate. Any others are marked as still changing if their deposit varied by over 5% plus 0.005 atoms a nm² in the last 30, unless they swing. A swing's mean can depend on the time steps. Bare foreign adatoms that are under 1e-20 a site name no solid, unless the face also holds islands of them, or bare carbon chains.", "crowding": "A fragment's binding weakens as in DFT's layers of it, or of one with the same two or more atoms other than H, and steeply beyond the densest, which a small cell can make too sharp for a large ligand. Any other, and NH3, is raised by the layer's spreading pressure times its van der Waals footprint, and if it's volatile by at most its binding. Any attraction in DFT's layers is left out, unless single atoms gather into islands. A gas with a calculated vapour pressure counts as volatile above 1e-4 Pa, a sharp switch that can itself start or stop the growth. Only this cycle's own layers lend their curves, so another cycle on this face may crowd the same fragment differently. A molecule that may lie on top of the layer takes almost no room, so one that evaporates slowly can pile up past a layer. A metal complex's saddle is raised as its reactants are, and any other by the mean of its two sides. There are no hydrogen bonds between unlike species, so NH3 and H2O are hindered too much. In 5678 of our rev-vdW-DF2 calculations of a fragment or a saddle in a layer of another, made after this rule was chosen, the mean rise was 0.52 eV, and 0.80 eV by this rule, whose mean error was 0.50 eV (77% of the rises' mean size). 40% of those layers were of O, CO, Cl or F, and 75% on pure metals. A full layer can jam, since a step's products need their whole size in it, which can give a false lack of growth. Growth can be very sensitive to those sizes: making one residue 7% smaller cut one cycle's a hundredfold, and giving fragments that differ only in H their own sizes, in place of one, moved some onsets by over 200 K, in several functionals alike. The model also assumes that H crowds only H, that bare metal atoms crowd only each other, that a co-reactant's own O, N, halogen, Si, B, Al or Zn species crowd only each other (but for O beside a halide or oxide precursor), and that all the rest crowd each other. In DFT's layers those groups do crowd each other. The assumption stands in for a real layer's defects and for reactions on top of it, so the groups' amounts can add up to more than a real face holds. One further run has a single group. Where a layer was calculated in two cells, and its lone fragment binds more strongly in the wider one than in the narrower, that gain is left out, as is any smaller repulsion."}, "checks_against_measurements": ["This model missed our pass mark against published processes (70% of each outcome right, and temperatures within 50 K, better than guessing their median and 75% in order). So did an earlier version, whose cases guided its changes. It ran at its own doses, on flat faces, and is fitted to no case, but wasn't built blind to any. Growth counted, self-limited or not, at any temperature that the paper tried, unless one foreign solid stayed favoured. The figures are rev-vdW-DF2's. Its new cases are too few for a pass. Of 6 processes that grew the metal, it grew it in 3, but all of those are just old cases with one more dose. In 6 that grew an oxide or a nitride, it grew no metal, but nothing else either. For 7 precursors, its temperatures of decomposition were a mean 219 K from the published ones (42% of the absolute temperature; +162 K with its sign), or 120 K (23%; +40 K) if their carbon can become graphite, against 85 K for guessing their median. Many of the published ones are only upper bounds, and one is disputed. On the old cases, which are no test of the changes, it grew the metal in 19 of the 24 that did (RPBE in 4, and rev-vdW-DF2 in 2 if every adsorbate crowds every other), and wrongly in 3 of the 11 that didn't. It was off by 78 K (16%; +58 K) in 18 lowest reported temperatures of growth, against 47 K for guessing, and by 267 K (50%; +255 K) in 8 of decomposition, or 126 K (24%; +37 K) with graphite, against 86 K. Temperatures outside 50 to 650 °C count as those ends, and without graphite 9 of the 15 precursors didn't decompose below 650 °C. Most of the processes that grew the metal burn the ligands of Ru, Rh or Ir, and none confirms the model's growth from a chloride, or of a silicide or an aluminide.", "The model also missed our pass mark on published processes for Co, Cu, Ni, Pt, W and four nitrides, with no silicide or aluminide among them. They were listed beforehand, but the model was then changed after runs on closely related cycles, and a few weren't calculated. In rev-vdW-DF2 it grew the metal in 13 of 15 that did (7 if every adsorbate crowds every other, and 4 in RPBE), though two of those were only a Cu precursor's own decomposition. The count stayed at 13 until more of nitrogen's steps were added, which made it 14, but that came after these results had been seen, so the gain is no test. It grew the metal in just 2 of 12 more that had been set aside as poorer tests. It grew a conducting nitride in 2 of 10 that did, and only from 450 °C. Of 28 that gave an oxide, another nitride or nothing, it wrongly grew the conductor in 11 (4 with that crowding), and nothing in 14. With O₂ or O₃ as the only co-reactant, all 12 processes of Co, Cu, Ni and W really gave oxides, but it gave the metal in 7. It was off by a mean 122 K (23% of the absolute temperature; +89 K with its sign) in 11 lowest reported temperatures of growth, most of all on the nitrides, against 79 K for guessing their median. In 11 temperatures of decomposition, many only bounds and none on Cu or Ni, it was off by 264 K (51%; +264 K), or 135 K (26%; +84 K) with graphite, against 66 K. Those figures count as 650 °C the 2 that didn't grow below that, and the 7 that didn't decompose (1 with graphite).", "Against the tabulated enthalpies of 26 whole reactions of 12 precursors (halides, carbonyls and RuO₄), for each molecule of precursor, the mean absolute error was 1.57 eV (47% of the mean size) in rev-vdW-DF2, 1.59 (47%) in r²SCAN+rVV10, 1.94 (57%) in optB88-vdW and 1.76 (52%) in RPBE. Every one was too far uphill in every method, so the methods' spread doesn't show this error. VASP repeated three of them in all but RPBE, and was a further 0.05 to 0.36 eV uphill (2% to 13% of the error). In rev-vdW-DF2, 93 differences between them of over 0.3 eV (5.1 on average) were 15% off, and 95% had the right sign. So rev-vdW-DF2 missed our pass mark (0.5 eV and 15%). For 3 that burn two precursors' ligands, the mean absolute error was 5.53 eV (8.9% of the mean size) in rev-vdW-DF2, 4.46 (7.1%) in r²SCAN+rVV10, 5.67 (9.1%) in optB88-vdW and 4.88 (7.8%) in RPBE. So rev-vdW-DF2 missed our pass mark (the same).", "Against 15 barriers of small molecules on Ru, Rh, Ir and NiAl, derived from measurements (three are those of functionals that match molecular beams, one of them RPBE), the mean absolute error was 0.41 eV (46% of the mean size) in rev-vdW-DF2, 0.50 (55%) in r²SCAN+rVV10, 0.35 (39%) in optB88-vdW and 0.16 (18%) in RPBE. On average rev-vdW-DF2 put the 7 from the gas 0.56 eV (77%) too low, the 5 splittings on the surface 0.29 eV (31%) too low and the 3 recombinations 0.28 eV (22%) too high. In rev-vdW-DF2, 29 differences between them of over 0.2 eV (0.87 on average) were 58% off, and 86% had the right sign. So rev-vdW-DF2 missed our pass mark (0.2 eV and 25%, with differences under 50% off and 85% right in sign). RPBE met it. Trends between faces are barely tested. No measured case had a halogen, a precursor or a large ligand, or was on Mo or a silicide.", "Against 9 binding energies of H, O and small molecules on Ru, Rh and Ir, derived from measurements, the mean absolute error was 0.33 eV (29% of the mean size) in rev-vdW-DF2, 0.49 (43%) in r²SCAN+rVV10, 0.33 (29%) in optB88-vdW and 0.29 (25%) in RPBE. In rev-vdW-DF2, all of them were too strong. RPBE's error is mostly that of NH₃ and two alkanes, which it binds too weakly or not at all. In rev-vdW-DF2, 7 differences between them of over 0.2 eV (0.61 on average) were 25% off, and 100% had the right sign. So rev-vdW-DF2 missed our pass mark (0.2 eV and 25%, with differences under 50% off and 85% right in sign). Trends between faces are barely tested. No measured case had a halogen, a precursor or a large ligand, or was on Mo or a compound."], "this_network": {"fragments": 106, "steps": {"with a saddle": 165, "with an estimated top": 1, "dropped, since a fragment of theirs falls apart by itself": 1}, "layers": 18}, "how_steps_are_given": "Each functional's list is the reaction energy and the barrier (electronic, in eV), and log10 of the rate constant per second at 200, 300 and 400 °C. All are for the bare face, and count from reactants that lie apart, so crowding changes them. A rate is the constant times each reactant's coverage, and a landing's is for one site at its dose's pressure. The bonds and the prefactor are rev-vdW-DF2's, and the prefactor goes with the electronic barrier at 300 °C. The lists of fastest steps rank only scissions, chosen transfers and desorption, and not additions or most other reverse steps, which may be faster.", "cycle": {"simulation": "rev-vdW-DF2's at 150 °C", "outcome": "self-limited growth, with solid C favoured", "its last cycle's balance for each Cu atom, to two figures, without traces but with side reactions, which an endless supply of gas can make huge": "Cu(hfac)2(g) + 8 (CH3)2NNH2(g) → Cu(s) + 2 Hhfac(g) + 8 CH3NCH2(g) + 0.083 NHNH(g) + 0.29 N2(g) + 7.3 NH3(g) + 0.097 HF(g)", "route": "One closed route along that cycle's net flows, for one unit of Cu. Others run beside it, so its net reaction needn't be the balance.", "net": {"reaction": "Cu(hfac)2(g) + 5/3 (CH3)2NNH2(g) → Cu(s) + 2 Hhfac(g) + 5/3 CH3NCH2(g) + 1/3 N2(g) + NH3(g)", "electronic energy, and free energy at 200, 300 and 400 °C with each gas at 1 bar, in eV": {"rev-vdW-DF2": [-0.97, -3.14, -3.54, -3.94], "r²SCAN+rVV10": [-0.56, -2.74, -3.14, -3.54], "optB88-vdW": [-0.89, -3.06, -3.46, -3.86], "RPBE": [-1.44, -3.61, -4.02, -4.42]}, "agreement": "The functionals agree on the sign at 300 °C, where they differ by up to 0.88 eV, or 25% of its mean size.", "by_other_methods": {"about": "Enthalpy at 298 K, partly from measurement. The gases and the solid's free atoms are in each method, in Gaussians, with rev-vdW-DF2's vibrations. The atoms condense by their elements' measured enthalpies of sublimation (CRC Handbook, 2000), and a compound forms from its elements in rev-vdW-DF2. It has no spin–orbit coupling, whose lowering of a heavy atom would put deposition further downhill. No rate or simulation uses it. Against the tabulated enthalpies of 12 reductions of gaseous halides and oxides by H₂, the mean absolute error was 0.46 eV (20% of the mean size) in ωB97M-V, 0.55 (23%) in ωB97M(2) and 0.35 (15%) in CCSD(T). So ωB97M-V missed our pass mark (0.5 eV and 15%). On the 26 reactions by which the slabs' methods were checked, the mean absolute error was 0.72 eV (21% of the mean size) in ωB97M-V, 0.85 (25%) in ωB97M(2) and 0.32 (9.4%) in CCSD(T). On the 3 that burn ligands, the mean absolute error was 1.68 eV (2.7% of the mean size) in ωB97M-V, 1.68 (2.7%) in ωB97M(2) and 0.32 (2.1%) in CCSD(T) (on the 1 that gave a value). No scored case had Rh or Ir.", "enthalpy_at_25_°C_eV": {"ωB97M-V": -1.01, "ωB97M(2)": -1.15}}}, "doses": [{"dose": "Cu(hfac)2", "sum": "Cu(hfac)2(g) → Cu(s) + Hhfac(g) + CF3C(O)CC(CF3)O*", "steps": [{"step": "Cu(hfac)2(g) → Cu(hfac)2*", "rev-vdW-DF2": [-1.65, 0.0, 3.6, 3.5, 3.5], "r²SCAN+rVV10": [-2.08, 0.0, 3.6, 3.5, 3.5], "optB88-vdW": [-2.04, 0.0, 3.6, 3.5, 3.5], "RPBE": [0.42, 0.42, -5.9, -4.9, -4.2]}, {"step": "Cu(hfac)2* → Cu(hfac)* + hfac*", "rev-vdW-DF2": [0.04, 0.1, 11.5, 11.7, 11.9], "r²SCAN+rVV10": [-0.01, 0.11, 11.4, 11.6, 11.8], "optB88-vdW": [0.16, 0.16, 11.6, 11.8, 11.9], "RPBE": [-0.17, 0.04, 12.1, 12.2, 12.3], "bonds_at_the_saddle": "Cu–O 2.46 Å", "log10_prefactor": 12.6}, {"step": "Cu(hfac)* → Cu* + hfac*", "rev-vdW-DF2": [0.62, 0.69, 5.7, 7.0, 7.9], "r²SCAN+rVV10": [0.56, 0.67, 5.9, 7.1, 8.0], "optB88-vdW": [0.59, 0.63, 6.4, 7.5, 8.3], "RPBE": [1.07, 1.07, 1.6, 3.6, 5.0], "bonds_at_the_saddle": "Cu–O 3.89 Å", "log10_prefactor": 13.0}, {"step": "hfac* → CF3C(O)CC(CF3)O* + H*", "rev-vdW-DF2": [0.37, 1.15, 1.7, 3.6, 4.9], "r²SCAN+rVV10": [0.22, 1.15, 1.8, 3.6, 4.9], "optB88-vdW": [0.46, 1.26, 0.6, 2.6, 4.1], "RPBE": [0.62, 1.3, 0.2, 2.3, 3.8], "bonds_at_the_saddle": "C–H 1.70 Å", "log10_prefactor": 13.7}, {"step": "hfac* + H* → Hhfac*", "rev-vdW-DF2": [0.1, 0.88, 4.4, 6.0, 7.1], "r²SCAN+rVV10": [0.54, 1.17, 1.4, 3.5, 5.0], "optB88-vdW": [0.1, 0.91, 4.1, 5.8, 6.9], "RPBE": [-0.38, 0.68, 6.5, 7.8, 8.6], "bonds_at_the_saddle": "O–H 1.37 Å", "log10_prefactor": 13.7}, {"step": "Hhfac* → Hhfac(g)", "rev-vdW-DF2": [0.47, 0.47, 12.9, 13.1, 13.1], "r²SCAN+rVV10": [0.67, 0.67, 10.7, 11.8, 12.5], "optB88-vdW": [0.66, 0.66, 10.8, 11.9, 12.6], "RPBE": [-0.35, 0.0, 13.0, 13.1, 13.1], "log10_prefactor": 17.2}, {"step": "Cu* → Cu(s)", "reaction_energy_eV": {"rev-vdW-DF2": -0.81, "r²SCAN+rVV10": -0.97, "optB88-vdW": -0.76, "RPBE": -0.7}}]}, {"dose": "(CH3)2NNH2", "sum": "CF3C(O)CC(CF3)O* + 5/3 (CH3)2NNH2(g) → Hhfac(g) + 5/3 CH3NCH2(g) + 1/3 N2(g) + NH3(g)", "steps": [{"step": "(CH3)2NNH2(g) → (CH3)2NNH2*", "times": "5/3", "rev-vdW-DF2": [-0.9, 0.0, 5.0, 5.0, 4.9], "r²SCAN+rVV10": [-1.18, 0.0, 5.0, 5.0, 4.9], "optB88-vdW": [-0.96, 0.0, 5.0, 5.0, 4.9], "RPBE": [0.2, 0.2, -2.3, -1.7, -1.2]}, {"step": "(CH3)2NNH2* → N(CH3)2* + NH2*", "times": "5/3", "rev-vdW-DF2": [-0.48, 0.88, 5.5, 6.9, 8.0], "r²SCAN+rVV10": [-0.72, 0.86, 5.7, 7.1, 8.1], "optB88-vdW": [-0.5, 0.81, 6.2, 7.5, 8.5], "RPBE": [-0.37, 5.9, 7.3, 8.3], "bonds_at_the_saddle": "N–N 2.17 Å", "log10_prefactor": 14.7}, {"step": "N(CH3)2* → CH3NCH2* + H*", "times": "5/3", "rev-vdW-DF2": [0.18, 1.01, 4.4, 6.0, 7.2], "r²SCAN+rVV10": [0.2, 1.03, 4.1, 5.8, 7.0], "optB88-vdW": [0.19, 1.05, 4.0, 5.6, 6.9], "RPBE": [0.04, 1.0, 4.4, 6.0, 7.2], "bonds_at_the_saddle": "C–H 1.56 Å", "log10_prefactor": 14.8}, {"step": "CH3NCH2* → CH3NCH2(g)", "times": "5/3", "rev-vdW-DF2": [0.78, 0.78, 8.9, 10.1, 11.0], "r²SCAN+rVV10": [0.98, 0.98, 6.8, 8.4, 9.5], "optB88-vdW": [0.83, 0.83, 8.4, 9.7, 10.6], "RPBE": [0.04, 0.04, 13.0, 13.1, 13.1], "log10_prefactor": 17.0}, {"step": "2 NH2* → NH3* + NH*", "times": "2/3", "rev-vdW-DF2": [-0.13, 0.62, 7.8, 8.7, 9.4], "r²SCAN+rVV10": [-0.07, 0.71, 6.9, 8.0, 8.7], "optB88-vdW": [-0.12, 0.64, 7.6, 8.5, 9.2], "RPBE": [-0.19, 0.61, 7.9, 8.8, 9.5], "bonds_at_the_saddle": "N–H 1.21 Å, N–H 1.40 Å", "log10_prefactor": 14.2}, {"step": "NH2* + NH* → NH3* + N*", "times": "1/3", "rev-vdW-DF2": [0.7, 1.13, 2.4, 4.3, 5.6], "r²SCAN+rVV10": [0.82, 1.29, 0.7, 2.9, 4.4], "optB88-vdW": [0.7, 1.14, 2.2, 4.2, 5.5], "RPBE": [0.56, 1.05, 3.2, 4.9, 6.2], "bonds_at_the_saddle": "N–H 1.20 Å, N–H 1.45 Å", "log10_prefactor": 14.2}, {"step": "NH3* → NH3(g)", "rev-vdW-DF2": [0.68, 0.68, 8.7, 9.7, 10.4], "r²SCAN+rVV10": [0.82, 0.82, 7.1, 8.4, 9.3], "optB88-vdW": [0.68, 0.68, 8.6, 9.6, 10.3], "RPBE": [0.22, 0.22, 13.0, 13.1, 13.1], "log10_prefactor": 15.6}, {"step": "NH* + N* → NHN*", "times": "1/3", "rev-vdW-DF2": [0.05, 1.27, -0.1, 2.2, 3.9], "r²SCAN+rVV10": [0.38, 1.43, -1.8, 0.9, 2.7], "optB88-vdW": [0.03, 1.27, -0.1, 2.3, 3.9], "RPBE": [-0.3, 1.25, 0.1, 2.4, 4.0], "bonds_at_the_saddle": "N–N 1.91 Å", "log10_prefactor": 13.4}, {"step": "NHN* → N2* + H*", "times": "1/3", "rev-vdW-DF2": [-1.45, 0.45, 9.3, 10.1, 10.6], "r²SCAN+rVV10": [-1.49, 0.45, 9.3, 10.1, 10.6], "optB88-vdW": [-1.5, 0.43, 9.4, 10.2, 10.7], "RPBE": [-1.84, 0.35, 10.3, 10.9, 11.4], "bonds_at_the_saddle": "N–H 1.06 Å", "log10_prefactor": 14.0}, {"step": "CF3C(O)CC(CF3)O* + H* → hfac*", "rev-vdW-DF2": [-0.37, 0.78, 5.2, 6.7, 7.7], "r²SCAN+rVV10": [-0.22, 0.93, 3.7, 5.3, 6.5], "optB88-vdW": [-0.46, 0.8, 5.0, 6.5, 7.5], "RPBE": [-0.62, 0.67, 6.3, 7.6, 8.4], "bonds_at_the_saddle": "C–H 1.70 Å", "log10_prefactor": 13.5}, {"step": "hfac* + H* → Hhfac*", "values": "as above"}, {"step": "Hhfac* → Hhfac(g)", "values": "as above"}, {"step": "N2* → N2(g)", "times": "1/3", "rev-vdW-DF2": [0.07, 0.07, 12.5, 12.5, 12.5], "r²SCAN+rVV10": [0.1, 0.1, 12.2, 12.2, 12.2], "optB88-vdW": [0.1, 0.1, 12.2, 12.2, 12.2], "RPBE": [-0.06, 0.0, 13.0, 13.1, 13.1], "log10_prefactor": 13.1}]}]}, "competing_reactions": {"fastest_steps_of_each_reactant_and_ligand": {"Cu(hfac)2*": [{"step": "Cu(hfac)2* → Cu(hfac)* + hfac*", "values": "as above"}, {"step": "Cu(hfac)2* + H* → Cu(hfac)* + Hhfac*", "rev-vdW-DF2": [0.15, 5.1, 6.6, 7.7], "r²SCAN+rVV10": [0.53, 1.07, 2.7, 4.6, 6.0], "optB88-vdW": [0.25, 0.87, 4.8, 6.3, 7.4], "RPBE": [-0.54, 0.67, 6.9, 8.1, 8.9], "bonds_at_the_saddle": "Cu–O 2.40 Å, O–H 1.35 Å", "log10_prefactor": 14.0}, {"step": "Cu(hfac)2* → Cu(CF3C(O)CC(CF3)O)(hfac)* + H*", "rev-vdW-DF2": [0.36, 1.22, 1.7, 3.6, 5.0], "r²SCAN+rVV10": [0.08, 1.09, 3.0, 4.7, 5.9], "optB88-vdW": [0.46, 1.32, 0.6, 2.7, 4.2], "RPBE": [0.94, 1.64, -2.8, -0.1, 1.8], "bonds_at_the_saddle": "C–H 1.66 Å", "log10_prefactor": 14.3}, {"step": "Cu(hfac)2* → Cu(hfac)2(g)", "rev-vdW-DF2": [1.65, 1.65, 0.3, 3.3, 5.3], "r²SCAN+rVV10": [2.08, 2.08, -4.2, -0.5, 2.1], "optB88-vdW": [2.04, 2.04, -3.8, -0.1, 2.4], "RPBE": [-0.42, 0.0, 13.0, 13.1, 13.1], "log10_prefactor": 17.8}], "(CH3)2NNH2*": [{"step": "(CH3)2NNH2* → (CH3)2NNH2(g)", "rev-vdW-DF2": [0.9, 0.9, 8.6, 10.1, 11.1], "r²SCAN+rVV10": [1.18, 1.18, 5.6, 7.6, 9.0], "optB88-vdW": [0.96, 0.96, 8.0, 9.6, 10.7], "RPBE": [-0.2, 0.0, 13.0, 13.1, 13.1], "log10_prefactor": 18.0}, {"step": "(CH3)2NNH2* → N(CH3)2* + NH2*", "values": "as above"}, {"step": "(CH3)2NNH2* → CH3N(CH2)NH2* + H*", "rev-vdW-DF2": [0.58, 1.16, 2.6, 4.5, 5.8], "r²SCAN+rVV10": [0.41, 1.21, 2.1, 4.0, 5.4], "optB88-vdW": [0.66, 1.23, 1.9, 3.9, 5.3], "RPBE": [0.77, 1.17, 2.5, 4.4, 5.7], "bonds_at_the_saddle": "C–H 1.92 Å", "log10_prefactor": 14.7}], "hfac*": [{"step": "hfac* → CF2C(O)CHC(CF3)O* + F*", "rev-vdW-DF2": [0.14, 0.92, 3.3, 4.9, 6.0], "r²SCAN+rVV10": [-0.16, 0.85, 4.0, 5.5, 6.5], "optB88-vdW": [0.12, 0.87, 3.8, 5.3, 6.4], "RPBE": [0.69, 1.33, -1.2, 1.2, 2.9], "bonds_at_the_saddle": "C–F 1.93 Å", "log10_prefactor": 13.0}, {"step": "hfac* → CF3C(O)CC(CF3)O* + H*", "values": "as above"}]}, "the_precursor_alone": {"about": "One dose and purge of the precursor on the clean face at 400 °C, in rev-vdW-DF2's simulation.", "gases_given_off_less_taken_up_per_nm2": {"Cu(hfac)2(g)": -2.0, "HF(g)": 1.2, "Hhfac(g)": 1.1, "C2H2(g)": 0.13, "H2(g)": 0.056, "C2H4(g)": 0.018}, "left_on_each_nm2": {"CF3C(O)CC(CF3)O*": 2.5, "F*": 0.67, "CCO*": 0.62}, "one_of_its_routes": "Cu(hfac)2(g) → Cu(s) + Hhfac(g) + CF3C(O)CC(CF3)O*", "steps": [{"step": "Cu(hfac)2(g) → Cu(hfac)2*", "values": "as above"}, {"step": "Cu(hfac)2* → Cu(hfac)* + hfac*", "values": "as above"}, {"step": "Cu(hfac)* → Cu* + hfac*", "values": "as above"}, {"step": "hfac* → CF3C(O)CC(CF3)O* + H*", "values": "as above"}, {"step": "hfac* + H* → Hhfac*", "values": "as above"}, {"step": "Hhfac* → Hhfac(g)", "values": "as above"}, {"step": "Cu* → Cu(s)", "values": "as above"}]}, "by_thermodynamics": {"about": "Each reactant's most favourable overall reaction by itself or with the film, whatever its rate, among the calculated solids and this network's gases, by rev-vdW-DF2's free energy at 300 °C.", "Cu(hfac)2": {"reaction": "4 Cu(s) + Cu(hfac)2(g) → 5 CuF2(s) + 8 C(s) + 2 CO2(g) + 2 HF(g)", "electronic energy, and free energy at 200, 300 and 400 °C with each gas at 1 bar, in eV": {"rev-vdW-DF2": [-5.39, -7.35, -7.71, -8.06], "r²SCAN+rVV10": [-7.94, -9.89, -10.25, -10.61], "optB88-vdW": [-6.79, -8.75, -9.11, -9.46], "RPBE": [-3.96, -5.91, -6.27, -6.63]}, "agreement": "The functionals agree on the sign at 300 °C, where they differ by up to 3.98 eV, or 48% of its mean size."}, "(CH3)2NNH2": {"reaction": "(CH3)2NNH2(g) → N2(g) + 2 CH4(g)", "electronic energy, and free energy at 200, 300 and 400 °C with each gas at 1 bar, in eV": {"rev-vdW-DF2": [-1.71, -3.26, -3.54, -3.81], "r²SCAN+rVV10": [-1.76, -3.32, -3.59, -3.87], "optB88-vdW": [-1.83, -3.38, -3.66, -3.94], "RPBE": [-2.3, -3.86, -4.13, -4.41]}, "agreement": "The functionals agree on the sign at 300 °C, where they differ by up to 0.59 eV, or 16% of its mean size."}}, "decomposition_in_the_gas": {"method": "Single points in Gaussian bases in our DFT code, on PBE0-D3(BJ) structures, for the single steps that a search with the learned potential OrbMol-v2 found likeliest. Saddles have transition-state theory's rates, and bonds that break without one a ceiling, from rejoining at every collision. The rates are for 10 Pa of the vapour in 100 Pa of N2, and are forward ones alone, so less is lost where the products rejoin. Surfaces, chains and routes of several steps aren't counted, and can be far faster. Against 5 measured rates of silanes' and aluminium alkyls' eliminations at high pressure, the rates were off by a mean factor of 18.1 in ωB97M-V, 19.8 in PBE0-D3(BJ) and 86.0 in r²SCAN-D4. As free-energy barriers, in ωB97M-V, 8 differences between them of over 0.2 eV (0.68 on average) were 29% off, and 100% had the right sign. So ωB97M-V missed our pass mark (tenfold, with differences under 50% off and 85% right in sign). No transition metal's rate was checked, nor the slowing at low pressure. These rates aren't in the simulation.", "Cu(hfac)2": {"fastest_at_400_°C": "Cu(hfac)2 → Cu(hfac) + hfac", "log10 of a ceiling on the calculated channels' forward rate per second at 200, 300 and 400 °C": {"ωB97M-V": [-12.0, -6.1, -2.0], "PBE0-D3(BJ)": [-12.3, -6.5, -2.4], "r²SCAN-D4": [-9.9, -5.6, -2.3], "ωB97M(2)": [-8.6, -3.4, 0.3]}}, "(CH3)2NNH2": {"fastest_at_400_°C": "(CH3)2NNH2 → N(CH3)2 + NH2", "log10 of a ceiling on the calculated channels' forward rate per second at 200, 300 and 400 °C": {"ωB97M-V": [-9.6, -4.9, -1.7], "PBE0-D3(BJ)": [-8.5, -4.0, -1.1], "r²SCAN-D4": [-6.3, -2.5, 0.1], "ωB97M(2)": [-10.2, -5.3, -2.0], "CCSD(T)": [-9.4, -4.7, -1.6]}}}}, "simulated_growth": {"about": "Simulated every 25 °C. Growth is the metal's atoms a nm² in the last cycle, and counts from 0.15. It's unlimited, as in chemical vapour deposition, if it's over 30 or if a dose of the precursor by itself still deposits over a quarter as much after 200 to 1,900 s of it, on the shared steps, which lack any traps or routes that this cycle's add. That deposit may then still be changing, by tenfold or more. What one reactant deposits otherwise is named at about that share, and etching is a net loss of the metal. Such rates assume an endless supply of gas. Self-limited growth needn't be saturated, since the cycle may clear the residues that stop a reactant by itself. A window is where growth is self-limited, the metal's share of the deposit is within 9 at.% of the film's, the precursor doesn't go on depositing with its residues, and no foreign solid is named. One is named only if it's favoured at the end of every dose (in unlimited growth, of the precursor's), among the elements and the incomplete set of compounds, nearly all binary, that were calculated. The face also has to hold over one atom a nm² of each of its foreign elements, even if only in whole ligands, so a solid may be favoured within a window too. Of several, the one that gains most for each of its atoms is named, though another may be more stable. Where the cycles swing, and no solid passes that test in all of them, one that passes it in over half of them is named. Wherever growth passed those tests as self-limited, up to five cycles were also run with the precursor's dose 100 times as long, and likewise with that of any co-reactant with Al or Zn. The precursor's part of a deposit is its metal, and that co-reactant's is all the rest. Unless that part was then under 4.5 atoms a nm², or under 7.5 times the usual growth, whole runs followed with the dose 10 and 100 times as long, and one that swings gives its mean. A rise from one length to the next is steep if each usual dose's length adds over 0.15 atoms a nm², and over a quarter of the usual growth. Growth doesn't count as self-limited where that part passes 45 atoms a nm² (80 for the precursor on a metal, with a co-reactant of Si or B, or with one of Al or Zn where the precursor alone deposits under 0.15) with or after a steep rise, even if it then levels off. Where the hundredfold dose gave under 45, but over 13.5 and over 22.5 times the usual growth, a dose 1,000 times as long was run too, which counts only if its own rise is steep. All those runs start from the clean face, which a longer dose can poison sooner, so a rise can be missed. The amounts are given up to 400 °C, and not for the further runs. All four functionals put every checked deposition from a halide, a carbonyl or RuO4 too far uphill, by about half of its enthalpy's mean size, so a lack of growth, or etching, may be false even where they agree.", "doubt": "As the precursor lands, a ligand already lets go of much of its hold on the metal, so its binding includes that, and its first barriers aren't those of the whole molecule. Whether a search finds such a form is partly chance, and can make similar precursors' binding differ by over 2 eV. The precursor's carbon has no sink in the model's main runs, so any that stays shuts the face, and limits the growth by assumption. A lack of deposition by the precursor alone, or a window's upper end, is therefore no sign that it's stable. In the other limit, if its carbon can also become graphite with no barrier, which may be too easy, the precursor alone still stops up to 650 °C in rev-vdW-DF2. Other residues, or fragments that don't reach bare C, can still shut the face, so that is no sign of stability either. At 200 to 250 °C in r²SCAN+rVV10 the cycles don't settle, but swing, and their mean is given. Such swings need the model's uniform layer, and may not be real. Near or below the simulated amounts of NH* and N*, DFT's layers rebuild the face or react, so their saturation is unsure, and a real face may go on reacting.", "rev-vdW-DF2": {"outcomes": {"50 to 100 °C": "no growth of Cu, with solid Cu3N (which is unstable to its elements at 300 °C, and so stands for an impure film) favoured", "125 °C": "self-limited growth, with solid Cu3N (which is unstable to its elements at 300 °C, and so stands for an impure film) favoured", "150 °C": "self-limited growth, with solid C favoured", "175 to 375 °C": "no growth of Cu, with solid C favoured", "400 to 450 °C": "self-limited growth, with solid C favoured", "475 to 650 °C": "self-limited growth"}, "°C": [100, 150, 200, 250, 300, 350, 400], "Cu in a cycle": [0.058, 0.42, 0.074, 0.044, 0.014, 0.023, 0.21], "Cu from the precursor alone, with no sink for its carbon": [0, 0, 0, 0, 0, 0, 0], "Cu from the precursor alone, if its residues can form solids, and its carbon graphite, with no barrier": [0, 0, 0, 0, 0, 0, 0], "still_changing_in_the_last_cycle": "150 to 200 and 250 to 350 °C", "earlier_cycles_that_did_grow_where_the_last_doesn't,_if_ten_or_more": {"175 °C": 76, "200 °C": 34, "225 °C": 26, "250 °C": 27, "275 °C": 26, "300 °C": 21, "325 °C": 17, "350 °C": 15, "375 °C": 17}, "C left in broken ligands by its first dose": [3.1, 10, 14, 14, 14, 14, 14], "at_100_°C_where_the_cycles_give_no_growth": {"left_on_each_nm2": {"NH*": 4.0, "N*": 2.1, "CF3C(O)CC(CF3)O*": 1.4, "hfac*": 0.88}, "most_limiting_step": "(CH3)2NNH2* → N(CH3)2* + NH2*, in the dose and purge of (CH3)2NNH2. Its barrier on the bare face is 0.88 eV. Made ten times faster both ways, it raises the growth a few cycles later from 0.058 to 0.51, the most of 19 tried that pile up no residue. Over the last 20 of 200 more cycles the mean growth is 0.4 with that haste, and 0.06 without."}}, "r²SCAN+rVV10": {"outcomes": {"50 to 125 °C": "no growth of Cu", "150 to 375 °C": "no growth of Cu, with solid C favoured", "400 to 600 °C": "self-limited growth, with solid C favoured", "625 to 650 °C": "self-limited growth"}, "°C": [100, 150, 200, 250, 300, 350, 400], "Cu in a cycle": [0, 0, 0, 0, 0, 0, 0.17], "Cu from the precursor alone, with no sink for its carbon": [0, 0, 0, 0, 0, 0, 0], "Cu from the precursor alone, if its residues can form solids, and its carbon graphite, with no barrier": [0, 0, 0, 0, 0, 0, 0], "where_the_layer_swings_from_cycle_to_cycle_so_that_the_last_ones'_mean_is_given": "200 to 250 °C", "C left in broken ligands by its first dose": [3.9, 11, 14, 14, 12, 11, 10], "at_375_°C_where_the_cycles_give_no_growth": {"left_on_each_nm2": {"CCO*": 10, "N*": 1.5, "NH*": 0.16}, "most_limiting_step": "The face is still slowly filling with C and O, of which the doses remove less than they bring."}}, "optB88-vdW": {"outcomes": {"50 to 75 °C": "no growth of Cu, with solid Cu3N (which is unstable to its elements at 300 °C, and so stands for an impure film) favoured", "100 to 125 °C": "self-limited growth, with solid Cu3N (which is unstable to its elements at 300 °C, and so stands for an impure film) favoured", "150 °C": "no growth of Cu, with solid Cu3N (which is unstable to its elements at 300 °C, and so stands for an impure film) favoured", "175 to 225 °C": "no growth of Cu, with solid C favoured", "250 to 325 °C": "self-limited growth, with solid C favoured", "350 to 650 °C": "self-limited growth"}, "°C": [100, 150, 200, 250, 300, 350, 400], "Cu in a cycle": [0.39, 0.073, 0.13, 0.26, 1.8, 1.8, 1.4], "Cu from the precursor alone, with no sink for its carbon": [0, 0, 0, 0, 0, 0, 0], "Cu from the precursor alone, if its residues can form solids, and its carbon graphite, with no barrier": [0, 0, 0, 0, 0, 0, 0], "still_changing_in_the_last_cycle": "125 to 250 °C", "earlier_cycles_that_did_grow_where_the_last_doesn't,_if_ten_or_more": {"150 °C": 61, "175 °C": 39, "200 °C": 65, "225 °C": 97}, "C left in broken ligands by its first dose": [0.4, 4.8, 12, 14, 14, 14, 13], "at_75_°C_where_the_cycles_give_no_growth": {"left_on_each_nm2": {"NH*": 6.5, "hfac*": 2.5, "N*": 0.56, "F*": 0.38}, "most_limiting_step": "(CH3)2NNH2* → N(CH3)2* + NH2*, in the dose and purge of (CH3)2NNH2. Its barrier on the bare face is 0.81 eV. Made ten times faster both ways, it raises the growth a few cycles later from 0.052 to 0.21, the most of 16 tried that pile up no residue. Over the last 20 of 200 more cycles the mean growth is 0.17 with that haste, and 0.054 without."}}, "RPBE": {"outcomes": {"50 to 650 °C": "no growth of Cu"}, "°C": [100, 150, 200, 250, 300, 350, 400], "Cu in a cycle": [0, 0, 0, 0, 0, 0, 0], "Cu from the precursor alone, with no sink for its carbon": [0, 0, 0, 0, 0, 0, 0], "Cu from the precursor alone, if its residues can form solids, and its carbon graphite, with no barrier": [0, 0, 0, 0, 0, 0, 0], "C left in broken ligands by its first dose": [0, 0, 0, 0, 0, 0, 0], "at_400_°C_where_the_cycles_give_no_growth": {"left_on_each_nm2": {}, "most_limiting_step": "hfac* → CF3C(O)CC(CF3)O* + H*, in the dose and purge of Cu(hfac)2. Its barrier on the bare face is 1.30 eV. Made ten times faster both ways, it raises the growth a few cycles later from 4.6e-05 to 0.00019, the most of 24 tried that pile up no residue. Over the last 20 of 200 more cycles the mean growth is 0.00014 with that haste, and 4.5e-05 without."}}, "rev-vdW-DF2, if every adsorbate crowds every other": {"50 to 175 °C": "no growth of Cu", "200 to 650 °C": "no growth of Cu, with solid C favoured"}}, "one_simulated_cycle": {"about": "Cycle 100 of rev-vdW-DF2's simulation at 150 °C, on each nm². Only the largest amounts are given.", "doses": [{"dose": "Cu(hfac)2", "gases_given_off_less_taken_up": {"Cu(hfac)2(g)": -0.49, "Hhfac(g)": 0.38, "NH3(g)": 0.1, "HF(g)": 0.014, "N2(g)": 0.0054}, "left_after_its_purge": {"N*": 5.0, "CCO*": 2.8, "CN*": 1.3, "NH*": 1.2, "CF3C(O)CC(CF3)O*": 0.9, "F*": 0.33}}, {"dose": "(CH3)2NNH2", "gases_given_off_less_taken_up": {"(CH3)2NNH2(g)": -3.4, "CH3NCH2(g)": 3.4, "NH3(g)": 3.0, "Hhfac(g)": 0.46, "N2(g)": 0.12, "Cu(hfac)2(g)": 0.07, "NHNH(g)": 0.034}, "left_after_its_purge": {"N*": 5.0, "CCO*": 2.8, "CN*": 1.3, "NH*": 1.3, "F*": 0.34, "CF3C(O)CC(CF3)O*": 0.3}}], "atoms_still_piling_up_in_each_cycle": {"C": 0.023, "N": 0.0088, "O": 0.0077}}, "simulated_window_up_to_400_°C": {"rev-vdW-DF2": "none", "r²SCAN+rVV10": "none", "optB88-vdW": "350 to 400 °C", "RPBE": "none", "agreement": "The functionals disagree on whether there is one.", "rev-vdW-DF2, if every adsorbate crowds every other": "none", "what the precursor's own deposition leaves of each window if its carbon can also become graphite with no barrier": {"optB88-vdW": "350 to 400 °C"}, "self-limited growth, without the window's other conditions": {"rev-vdW-DF2": "125 to 150 and 400 °C", "r²SCAN+rVV10": "400 °C", "optB88-vdW": "100 to 125 and 250 to 400 °C", "RPBE": "none"}}}